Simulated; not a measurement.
{"formula": "MoF5", "space_group": "Pbcm", "property": "relaxed structure and formation energy", "method": {"name": "r²SCAN+U+rVV10 (U = 2.7 eV on Mo)", "program": "dft", "known_error": "On oxides and halides with a U in our tests, it missed measured formation enthalpies by 0.03 eV per atom and volumes by 2% on average; but in 131 F-rich crystals, r²SCAN+rVV10, mostly without a U, made every volume smaller than the measured one, by 6% on average. Its competing phases and elements may have used any of our builds. Put on one zero, their energies agreed within 0.13 meV per atom in nine of ten, but about one magnetic run in fifty ended in another state."}, "notes": ["The hull is built from a list of measured and predicted phases of these elements, in the same method. Most of those were relaxed by a learned potential and then loosely by DFT, which in a few left the potential's cell as it was.", "The energies of the metals with a U, and of O₂, F₂ and Cl₂, each have a shift that is fitted to measured formation enthalpies.", "In our tests on fluorides of Cr and Co, the method favoured the metal's higher valence by about 0.2 eV per metal atom, which bears on the energy above the hull.", "A label such as F1 counts that element's sites, in the structure's order.", "The formation energy is relative to Mo's fitted energy and F₂'s fitted energy.", "r²SCAN+U+rVV10 can choose the wrong magnetic order, or give one to a crystal that really has none.", "A U can give moments to a compound with one d electron that really has none, as it does the metal SrVO₃, and VO₂, whose ions really pair."], "caution": "Some of these results are doubtful; see the notes after them.", "values": {"formation_energy_eV_per_atom": -2.607, "energy_above_hull_meV_per_atom": 9, "band_gap_eV": 1.89, "gap_is_direct": true, "least_direct_gap_eV": 1.89, "density_g_per_cm3": 3.64, "volume_Å3_per_atom": 14.52, "magnetic_order": "antiferromagnetic", "kind_of_order_is_decided_in_this_method": true, "net_moment_μB_per_formula_unit": 0.0, "dimensions_of_bonding": 1, "is_polar": false, "nearest_neighbours_Å": {"Mo–F": 1.81}, "neighbours": {"Mo": "6 F (4 at 1.81 to 1.84 and 2 at 2.06 Å) [MoF₆ octahedron, uneven bonds, angles 82 to 98°]", "F1": "2 Mo at 2.06 Å (141° apart)", "F2": "1 Mo at 1.82 Å", "F3": "1 Mo at 1.81 Å", "F4": "1 Mo at 1.84 Å"}, "shortest_distances_of_other_pairs_Å": {"Mo–Mo": 3.89}, "lowest_mixture_of_other_formulas": [{"formula": "MoF6", "space_group": "Pnma", "share_of_atoms": 0.778, "formation_energy_eV_per_atom": -2.56, "structure_is_from": "the Materials Project"}, {"formula": "MoF3", "space_group": "R-3c", "share_of_atoms": 0.222, "formation_energy_eV_per_atom": -2.793, "structure_is_from": "the Materials Project"}], "energy_above_that_mixture_meV_per_atom": 5}, "measured": ["Measured on MoF5 (monoclinic, C2/m): density 3.5 g/cm³ (298 K).", "Measured on MoF5 (monoclinic, C2/m): density 3.44 g/cm³.", "Measured on MoF5 (C2/m): formation enthalpy -1385 kJ/mol.", "Measured on MoF5 (C2/m): formation enthalpy -1387 kJ/mol (alkaline hydrolysis calorimetry).", "Measured on MoF5 (C2/m): formation enthalpy -1387 kJ/mol, or -2.396 eV/atom (alkaline hydrolysis calorimetry).", "Measured on MoF5 (C2/m): volume 14.65 Å³/atom (diffraction)."], "structure": {"cell": {"a": 7.585, "b": 7.787, "c": 5.902}, "sites": [["Mo", "4d", 0.2402, 0.0869, 0.25], ["F", "4c", 0.1498, 0.25, 0], ["F", "4d", 0.0106, 0.02, 0.25], ["F", "4d", 0.4243, 0.235, 0.25], ["F", "8e", 0.3168, 0.5568, 0.5233]], "relaxed_in": "r²SCAN+U+rVV10 (U = 2.7 eV on Mo)", "before_relaxation": {"source": "a guess, made by putting other elements into another crystal's structure, and relaxing or resizing it with learned potentials", "space_group": "Pbcm", "cell": {"a": 8.347, "b": 8.154, "c": 5.992}, "sites": [["Mo", "4d", 0.2458, 0.0949, 0.25], ["F", "4c", 0.1707, 0.25, 0], ["F", "4d", 0.0363, 0.0364, 0.25], ["F", "4d", 0.4166, 0.2316, 0.25], ["F", "8e", 0.317, 0.5464, 0.5328]]}}, "notes_on_the_results": {"notes": ["DFT reaches this structure both by itself and after a learned potential has taken the relaxation's first steps. No distortion of lower symmetry was looked for, except any that an order of spins or orbitals brings, so the crystal may be unstable against one.", "Through its 6 F, Mo shares corners with 2 Mo (Mo–F–Mo 141°).", "The strongest bonds, judged by their lengths, form chains, and the shortest contact between those is F–F at 2.84 Å.", "The crystal lies 9 meV per atom above another structure of this formula, one from the Materials Project in space group C2/m. That structure has a formation energy of −2.616 eV per atom and 13.3 Å³ per atom, and is listed with 24 atoms in its primitive cell. On its own mesh of k-points, that structure's gap is 1.8 eV in r²SCAN+U+rVV10 (a full calculation may find another magnetic order, and a gap that differs by about 1 eV). The Materials Project or the COD lists a sample in that space group.", "Occupations of the d shells' natural orbitals, out of 1 for each spin, with U = 2.7 eV on Mo: Mo, majority 0.97, 0.34, 0.31, 0.29 × 2 and minority 0.32, 0.31, 0.26 × 2, 0.21.", "The electrons with a U may settle in several states, and this is the lowest that a search found in this cell.", "The band gap is direct, at a point near k = (0.25, 0, 0.5). The valence bands are as high at the zone-boundary point k = (0.5, 0, 0.5), to within 0.01 eV. The conduction bands are as low at the zone-boundary point k = (0, 0, 0.5), to within 0.01 eV. Here k is in the reciprocal axes of the conventional cell.", "The gap in r²SCAN+U+rVV10 may be too narrow, but a U on Mo or W can also open a gap in a crystal that is really a metal."]}, "run_times": {"relaxation_and_ground_state": ["The learned potential PET-MAD, first guess at the structure, which DFT may not use (24 atoms): 15 s on 4 vCPUs (AMD EPYC).", "r²SCAN+U+rVV10 single point, 8 runs (24 atoms): from 9 s (36 k-points, light settings) to 31 s (24 k-points, spin-polarised) on 4 vCPUs (AMD EPYC), summing to 2.6 min.", "r²SCAN+U+rVV10 single point, 21 runs (spin-polarised, light settings): from 8 s (24 atoms, 36 k-points) to 25 s (48 atoms, 32 k-points) on 16 vCPUs (AMD EPYC), summing to 5.1 min.", "r²SCAN+U+rVV10 search for the lowest filling of the orbitals, 3 runs (24 atoms, 8 k-points, spin-polarised, light settings): 30 s to 6.0 min each on 4 vCPUs (AMD EPYC), summing to 12 min.", "r²SCAN+U+rVV10 relaxation, 7 runs (24 atoms, spin-polarised): from 11 s (16 k-points, 2 steps) to 46 s (120 k-points, 5 steps) on 16 vCPUs (AMD EPYC), summing to 2.9 min.", "r²SCAN+U+rVV10 single point with band energies, 2 runs (24 atoms, 120 k-points, spin-polarised): 35 s (bands at 30 k-points) and 41 s (bands at 56 k-points) on 16 vCPUs (AMD EPYC).", "Together these used 3.4 vCPU-hours."]}}